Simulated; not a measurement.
{"title": "On MnCl₂(10-14), one Mn atom takes 1 OiPr in exchange for the surface's halide", "sort": "ligand exchange", "process": "A model of a step in thermal atomic layer etching. Materials and reagents are varied systematically, so this pair needn't be a known or workable etch.", "surface": "MnCl₂(10-14). The reacting atom is one of the top Mn atoms, chosen for its low coordination. It starts with 5 Cl as neighbours, of which no Cl is terminal.", "notation": "Each energy is that of its equation's right side less the left, so it's negative where energy is released. What isn't in square brackets is a gas. OiPr is isopropoxide.", "series": [{"series": "On chlorides, heavier halides and chlorinated surfaces, a metal atom takes 1 OiPr in exchange for the surface's halide", "what_changes": "the surface", "here": "MnCl₂(10-14)"}, {"series": "On the (10-14) face of a dichloride of the CdCl₂ type, a metal atom takes 1 OiPr in exchange for the surface's halide", "what_changes": "the compound", "here": "MnCl₂"}, {"series": "On MnCl₂(10-14), one Mn atom takes 1 of an anionic ligand in exchange for the surface's halide", "what_changes": "the ligand", "here": "OiPr"}, {"series": "On MnCl₂(10-14), one Mn atom takes one OiPr after another", "what_changes": "their number", "here": 1}], "method": {"slab": "The slab was cut from the crystal, at r²SCAN+rVV10's lattice, as a stoichiometric and nonpolar one whose ending the learned potential PET-MAD chose. Both its sides were relaxed in r²SCAN+rVV10 before its lowest atoms were held. Its ions start in high spin, all parallel. The searches for lower electronic states keep that order, and no Hubbard U is used. For this record DFT relaxed all but the 18 held atoms of the slab's 72 (Mn₂₄Cl₄₈), in a periodic cell of 13.15 by 13.15 Å at 66° (1.58 nm²) that is 27.5 Å high.", "dft": "Plane-wave PAW DFT in our DFT code, with a cutoff of 570 eV (around which the plane waves fade out), the Γ point alone, Gaussian smearing of 0.02 eV and a dipole correction. Each gas is one molecule in a box, at the same cutoff. Structures were converged on r²SCAN+rVV10's own forces, to 0.03 eV/Å unless a doubt says otherwise, by our optimiser, in which a learned potential only chooses the next point. Each energy is then a single point with a search for lower electronic states, magnetic ones included. The values in HSE06-D3(BJ), rev-vdW-DF2, RPBE and ωB97M-V are such single points on r²SCAN+rVV10's structures, and not those methods' own minima or saddles. RPBE has no dispersion term, so can put a state that dispersion binds, as it does a large adsorbed molecule, far too high.", "search": "Each changed surface was searched with the potential PET-MAD-S 1.6, learned from r²SCAN without spin, with D3(BJ) added, in 144 to 480 relaxations from random starts, short hot dynamics, ligands placed anew and hops of anions. That potential was shown Mg in place of Mn. The lowest forms were then annealed and ranked again by a second learned potential, for further starts. Only forms in which every ligand is whole and bonded to the reacting atom, and no other metal atom has moved by over 1.6 Å, were counted. Those counts include a deeper search, from new starts and with more moves of anions, for the surface without its Mn atom and 2 Cl. The vacancy was also searched without the limit on moves, which gained 0.1 eV at most. Molecules' shapes and spins were searched with the learned potential OrbMol-v2. DFT relaxed the lowest one or few of each, and its own lowest is given. A lower form may exist.", "crystal": "The bulk crystal is MnCl₂ in the space group R-3m, relaxed in r²SCAN+rVV10, with a 7×7×7 mesh of k-points. It starts as a ferromagnet, and its largest moment in μB ends at 4.6 in HSE06-D3(BJ), 4.6 in RPBE, 4.5 in rev-vdW-DF2, 4.6 in r²SCAN+rVV10 and 4.6 in ωB97M-V."}, "known_errors": ["This sort missed our check against the temperatures at which chlorosilanes and TiCl₄ begin to etch fluoride powders, which tests only an order. Over 17 cases, the energy of an atom's whole removal from one flat face in r²SCAN+rVV10 put 28 of 38 like pairs (74%) in the measured order, where the mark was 75% and chance gives 50%. Those cases rest on seven slabs, and no other ligand or sort of surface was tested.", "A search with twice the effort and another seed led DFT to a form of one of the changed surfaces over 0.1 eV lower in 11 of 46 repeated cases (by up to 1.33 eV). Those repeats were made without any deeper search. On halides, slabs with 1.5 to 2.1 times the atoms changed 12 cases' energies by 0.076 eV on average (2.1% of their mean size), and by at most 0.22. VASP, on the same structures and where it found the same total moments, changed 26 cases' energies by 0.035 eV on average (1.3% of their mean size), and by at most 0.18. A finer k-mesh changed 24 cases' energies by 0.007 eV on average (0.2% of their mean size), and by at most 0.08.", "With two or more ligands on the atom, one search alone can miss a far lower form. ", "Molecules and crystals passed our check of the changes between like cases, against measured or tabulated enthalpies, which include the vibrations that these energies lack. r²SCAN+rVV10's mean errors, with their shares of the enthalpies' mean size, were 0.17 eV (5%) for 19 sublimations of halides, 0.10 eV (9%) for 13 gaseous dimers and adducts, 0.31 eV (33%) for 9 gas reactions that each exchange two to four F for Cl (half of it from InF₃ alone) and 0.33 eV (35%) for 4 reactions that form gaseous acetylacetonates. In the first two groups its values mostly lie above the enthalpies. On r²SCAN+rVV10's structures the four shares were 4, 8, 50 and 52% in HSE06-D3(BJ); 11, 10, 39 and 46% in rev-vdW-DF2; 43, 42, 41 and 53% in RPBE; 4, 5, 35 and 24% in ωB97M-V.", "Energies are electronic ones, extrapolated to no smearing, with no zero-point, thermal or entropy terms and no spin–orbit coupling. They hold for this slab and coverage, and the slab's size wasn't varied for this case.", "These are differences between minima. No barrier was calculated, nor any decomposition of the ligands, and each gas is the one written molecule, though some would condense or form larger ones."], "values": [{"quantity": "energy to take up the last ligand from its acid", "definition": "[the starting surface] + iPrOH → [the surface with 1 OiPr on its Mn atom and 1 Cl fewer] + HCl", "eV": {"r²SCAN+rVV10": 0.48, "HSE06-D3(BJ)": 0.59, "rev-vdW-DF2": 0.49, "RPBE": 1.16, "ωB97M-V": 0.44}, "agreement": "The 4 methods with dispersion agree on the sign, and span 0.15 eV, or 31% of r²SCAN+rVV10's value. RPBE, without dispersion, has the same sign as r²SCAN+rVV10."}, {"quantity": "energy for the atom to leave with its ligands", "definition": "[the surface with 1 OiPr on its Mn atom and 1 Cl fewer] → [the surface without its Mn atom and 2 Cl] + MnCl(OiPr)", "eV": {"r²SCAN+rVV10": 3.13, "HSE06-D3(BJ)": 3.3, "rev-vdW-DF2": 2.5, "RPBE": 0.71, "ωB97M-V": 3.53}, "agreement": "The 4 methods with dispersion agree on the sign, and span 1.03 eV, or 33% of r²SCAN+rVV10's value. RPBE, without dispersion, has the same sign as r²SCAN+rVV10."}, {"quantity": "energy for the atom to leave as its plain halide", "definition": "[the starting surface] → [the surface without its Mn atom and 2 Cl] + MnCl₂", "eV": {"r²SCAN+rVV10": 2.81, "HSE06-D3(BJ)": 3.01, "rev-vdW-DF2": 2.31, "RPBE": 1.07, "ωB97M-V": 3.09}, "agreement": "The 4 methods with dispersion agree on the sign, and span 0.78 eV, or 28% of r²SCAN+rVV10's value. RPBE, without dispersion, has the same sign as r²SCAN+rVV10."}, {"quantity": "energy of the whole removal from this site", "definition": "[the starting surface] + iPrOH → [the surface without its Mn atom and 2 Cl] + MnCl(OiPr) + HCl", "eV": {"r²SCAN+rVV10": 3.61, "HSE06-D3(BJ)": 3.89, "rev-vdW-DF2": 2.99, "RPBE": 1.86, "ωB97M-V": 3.96}, "agreement": "The 4 methods with dispersion agree on the sign, and span 0.97 eV, or 27% of r²SCAN+rVV10's value. RPBE, without dispersion, has the same sign as r²SCAN+rVV10."}, {"quantity": "energy of the whole removal from the bulk crystal", "definition": "[one Mn atom's share of the bulk crystal] + iPrOH → MnCl(OiPr) + HCl", "eV": {"r²SCAN+rVV10": 3.1, "HSE06-D3(BJ)": 3.28, "rev-vdW-DF2": 2.58, "RPBE": 1.66, "ωB97M-V": 3.35}, "agreement": "The 4 methods with dispersion agree on the sign, and span 0.77 eV, or 25% of r²SCAN+rVV10's value. RPBE, without dispersion, has the same sign as r²SCAN+rVV10."}], "states": {"about": "All of these are r²SCAN+rVV10's, unless a key names another method. An atom's number is its place in the cell, and a bonded neighbour is any atom within about 1.3 times the sum of the covalent radii. Atoms' moments are Hirshfeld's. A slab's gap and edges are those of the whole thin slab at its k-points, surface states and underside included, so they aren't the material's own. Where a molecule has no bound empty level, its LUMO is a state of its box. The dipole is the whole cell's, and is positive where its positive end is on top. Numbers differ from state to state. Positions are those of the reacting atom, its ligands and their bonded neighbours, or of the atoms around a vacancy, with the vacuum along +z.", "each": [{"state": "the starting surface", "formula": "Mn₂₄Cl₄₈", "bonded_neighbours_Å": {"Mn10": "Cl62 2.41, Cl61 2.41, Cl28 2.46, Cl59 2.59, Cl60 2.59"}, "bonds_that_tie_it_to_the_surface_Å": {"Mn10": [2.41, 2.41, 2.46, 2.59, 2.59]}, "bader_charges_e": {"Mn10": 1.41}, "moments_muB": {"cell": 120.0, "Mn10": 4.63, "sizes on the other Mn": "4.61 to 4.63"}, "gap_eV": {"r²SCAN+rVV10": 2.5, "HSE06-D3(BJ)": 4.2}, "band_edges_from_the_vacuum_eV": {"r²SCAN+rVV10": {"highest_filled": -6.2, "lowest_empty": -3.71}, "HSE06-D3(BJ)": {"highest_filled": -7.09, "lowest_empty": -2.89}}, "dipole_e_Å": 0.0, "positions_Å": "Mn10 12.88 0.41 13.81; Cl28 13.06 0.14 11.37; Cl59 15.41 -0.12 13.95; Cl60 12.34 -2.12 13.95; Cl61 13.61 2.65 14.31; Cl62 10.54 0.65 14.31"}, {"state": "the surface with 1 OiPr on its Mn atom and 1 Cl fewer", "formula": "Mn₂₄C₃H₇OCl₄₇", "other_starts_relaxed_by_dft_lie_higher_by_eV": [0.0, 0.02, 0.03], "bonded_neighbours_Å": {"Mn10": "O72 2.23, Cl61 2.40, Cl60 2.43, Cl28 2.43"}, "bonds_that_tie_it_to_the_surface_Å": {"Mn10": [2.4, 2.43, 2.43]}, "ligands'_bonds_to_metal_atoms_Å": ["OiPr: O72–Mn10 2.23, O72–Mn15 2.20, O72–Mn24 2.16"], "rise_from_its_starting_place_Å": -0.1, "bader_charges_e": {"Mn10": 1.43, "O72": -1.25, "sum over the ligands": -0.71}, "moments_muB": {"cell": 120.0, "Mn10": 4.61, "O72": 0.16, "sizes on the other Mn": "4.60 to 4.63"}, "gap_eV": {"r²SCAN+rVV10": 2.49, "HSE06-D3(BJ)": 4.21}, "band_edges_from_the_vacuum_eV": {"r²SCAN+rVV10": {"highest_filled": -5.83, "lowest_empty": -3.34}, "HSE06-D3(BJ)": {"highest_filled": -6.74, "lowest_empty": -2.53}}, "dipole_e_Å": 0.31, "positions_Å": "Mn10 12.73 0.41 13.71; Mn15 9.93 -1.56 13.79; Mn24 12.49 -2.33 11.69; Cl28 13.06 0.14 11.31; Cl60 13.60 2.59 14.30; Cl61 10.42 0.76 14.25; O72 12.13 -1.74 13.73; C73 12.81 -2.34 14.88; C74 12.08 -3.57 15.36; C75 12.90 -1.32 16.01; H76 13.82 -2.61 14.55; H77 11.93 -4.29 14.55; H78 11.10 -3.30 15.77; H79 12.65 -4.06 16.15; H80 11.91 -1.02 16.35; H81 13.48 -0.43 15.76; H82 13.43 -1.77 16.86"}, {"state": "iPrOH", "formula": "C₃H₈O", "bonded_neighbours_Å": {"H1": "O2 0.96"}, "bader_charges_e": {"H1": 0.55, "O2": -1.11}}, {"state": "HCl", "formula": "HCl", "bonded_neighbours_Å": {"H1": "Cl2 1.28"}, "bader_charges_e": {"H1": 0.29, "Cl2": -0.29}}, {"state": "the surface without its Mn atom and 2 Cl", "formula": "Mn₂₃Cl₄₆", "bonded_neighbours_Å": {"Cl27": "Mn22 2.41, Mn23 2.41", "Cl58": "Mn21 2.30, Mn22 2.53", "Cl59": "Mn14 2.30, Mn23 2.53", "Mn22": "Cl27 2.41, Cl58 2.53, Cl52 2.53, Cl57 2.61, Cl48 2.61, Cl46 2.66", "Mn23": "Cl27 2.41, Cl59 2.53, Cl52 2.53, Cl44 2.61, Cl55 2.61, Cl50 2.66", "Mn21": "Cl58 2.30, Cl63 2.35, Cl57 2.43, Cl56 2.44", "Mn14": "Cl59 2.30, Cl60 2.35, Cl44 2.43, Cl45 2.44"}, "moments_muB": {"cell": 115.0, "sizes on the other Mn": "4.60 to 4.63"}, "gap_eV": {"r²SCAN+rVV10": 2.47, "HSE06-D3(BJ)": 4.17}, "dipole_e_Å": 0.17, "positions_Å": "Mn14 9.83 -2.12 13.86; Mn21 16.43 2.19 13.86; Mn22 15.44 -0.28 11.58; Mn23 12.49 -2.21 11.58; Cl27 13.07 0.13 11.41; Cl58 15.49 0.10 14.08; Cl59 12.12 -2.10 14.08"}, {"state": "MnCl(OiPr)", "formula": "MnC₃H₇OCl", "bonded_neighbours_Å": {"Mn1": "O3 1.79, Cl2 2.18"}, "bader_charges_e": {"Mn1": 1.32, "Cl2": -0.69, "O3": -1.22}, "moments_muB": {"molecule": 5.0, "Mn1": 4.69, "O3": 0.15, "Cl2": 0.11}, "homo_lumo_gap_eV": {"r²SCAN+rVV10": 3.07, "HSE06-D3(BJ)": 4.18}, "positions_Å": "Mn1 7.76 9.79 10.16; Cl2 7.71 11.69 11.21; O3 7.75 8.14 9.45; C4 8.05 7.49 8.23; C5 8.89 8.39 7.34; C6 6.76 7.06 7.55; H7 8.64 6.60 8.47; H8 8.32 9.29 7.07; H9 9.80 8.70 7.85; H10 9.17 7.89 6.41; H11 6.17 7.94 7.27; H12 6.97 6.48 6.65; H13 6.17 6.45 8.23"}, {"state": "MnCl₂", "formula": "MnCl₂", "bonded_neighbours_Å": {"Mn1": "Cl2 2.16, Cl3 2.16"}, "bader_charges_e": {"Mn1": 1.31, "Cl3": -0.66}, "moments_muB": {"molecule": 5.0, "Mn1": 4.75, "Cl2": 0.13, "Cl3": 0.13}}]}, "run_times": ["r²SCAN+rVV10 relaxation in our DFT code, with the learned potential PET-MAD choosing the steps, 7 runs (69 to 82 atoms): 179 to 529 s each on 16 vCPUs (AMD EPYC, Intel Xeon).", "r²SCAN+rVV10 single point in our DFT code, with a search for lower electronic states, 7 runs (69 to 82 atoms): 123 to 430 s each on 16 vCPUs (AMD EPYC, Intel Xeon, Intel Xeon Platinum 8488C).", "search for low forms with the learned potential PET-MAD and D3(BJ), 5 runs (69 to 82 atoms): 584 to 1,474 s each on 16 vCPUs (AMD EPYC, Intel Xeon).", "search for low forms with the learned potential PET-MAD and D3(BJ) (72 atoms): 858 s on 32 vCPUs (AMD EPYC).", "rev-vdW-DF2 single point in our DFT code, with a search for lower electronic states, 4 runs (69 to 82 atoms): 45 to 199 s each on 16 vCPUs (AMD EPYC, Intel Xeon Platinum 8259CL).", "RPBE single point in our DFT code, with a search for lower electronic states, 4 runs (69 to 82 atoms): 33 to 147 s each on 16 vCPUs (AMD EPYC, Intel Xeon Platinum 8488C).", "HSE06-D3(BJ) single point in our DFT code, with a search for lower electronic states, 3 runs (69 to 72 atoms): 20 to 24 s each on one H200.", "ωB97M-V single point in our DFT code, with a search for lower electronic states, 2 runs (69 to 72 atoms): 53 to 66 s each on one H200.", "anneals by molecular dynamics, and relaxations with a learned potential, and not DFT, 3 runs (69 to 82 atoms): 42 to 120 s each on one shared H100.", "HSE06-D3(BJ) single point in our DFT code, with a search for lower electronic states (82 atoms): 29 s on one H100.", "ωB97M-V single point in our DFT code, with a search for lower electronic states, 2 runs (69 to 82 atoms): 59 to 72 s each on one H100.", "search for a molecule's low forms with the learned potential OrbMol-v2, 4 runs (2 to 13 atoms): 9 to 108 s each on 8 vCPUs (AMD EPYC).", "r²SCAN+rVV10 relaxation of a molecule in our DFT code, with the learned potential OrbMol-v2 choosing the steps, 4 runs (2 to 13 atoms): 13 to 285 s each on 16 vCPUs (AMD EPYC, Intel Xeon).", "r²SCAN+rVV10 single point of a molecule in our DFT code, with a search for lower electronic states, 3 runs (2 to 12 atoms): 37 to 61 s each on 8 vCPUs (AMD EPYC).", "rev-vdW-DF2 single point of a molecule in our DFT code, with a search for lower electronic states, 3 runs (2 to 12 atoms): 21 to 35 s each on 8 vCPUs (AMD EPYC).", "RPBE single point of a molecule in our DFT code, with a search for lower electronic states, 3 runs (2 to 12 atoms): 9 to 20 s each on 8 vCPUs (AMD EPYC).", "HSE06-D3(BJ) single point of a molecule in our DFT code, with a search for lower electronic states, 2 runs (2 to 12 atoms): 17 to 32 s each on 8 vCPUs (AMD EPYC).", "a run of our DFT code that needed more memory (12 atoms): 41 s on 8 vCPUs (AMD EPYC).", "ωB97M-V single point of a molecule in our DFT code, with a search for lower electronic states, 2 runs (3 to 12 atoms): 16 to 23 s each on one H200.", "ωB97M-V single point of a molecule in our DFT code, with a search for lower electronic states (2 atoms): 60 s on 8 vCPUs (AMD EPYC).", "r²SCAN+rVV10 single point of a molecule in our DFT code, with a search for lower electronic states (13 atoms): 268 s on 16 vCPUs (Intel Xeon).", "rev-vdW-DF2 single point of a molecule in our DFT code, with a search for lower electronic states (13 atoms): 52 s on 16 vCPUs (Intel Xeon).", "RPBE single point of a molecule in our DFT code, with a search for lower electronic states (13 atoms): 58 s on 16 vCPUs (Intel Xeon).", "HSE06-D3(BJ) single point of a molecule in our DFT code, with a search for lower electronic states (13 atoms): 12 s on one H100.", "ωB97M-V single point of a molecule in our DFT code, with a search for lower electronic states (13 atoms): 30 s on one H100.", "HSE06-D3(BJ) single point of a molecule in our DFT code, with a search for lower electronic states (3 atoms): 15 s on one H200.", "r²SCAN+rVV10 single point of the bulk crystal in our DFT code, with a search for lower electronic states (3 atoms): 7 s on 16 vCPUs (AMD EPYC).", "rev-vdW-DF2 single point of the bulk crystal in our DFT code, with a search for lower electronic states (3 atoms): 6 s on 16 vCPUs (AMD EPYC).", "RPBE single point of the bulk crystal in our DFT code, with a search for lower electronic states (3 atoms): 6 s on 16 vCPUs (AMD EPYC).", "HSE06-D3(BJ) single point of the bulk crystal in our DFT code, with a search for lower electronic states (3 atoms): 14 s on one H100.", "ωB97M-V single point of the bulk crystal in our DFT code, with a search for lower electronic states (3 atoms): 23 s on one H200."]}